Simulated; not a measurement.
{"material": "amorphous Hf₃₁Si₂₅Al₂₂Y₂₂ oxide", "family": "amorphous high-κ oxides", "design": {"base": "Al", "second": "Hf", "second_percent": 31, "third": "Si", "third_percent": 25, "fourth": "Y", "fourth_percent": 22, "nitrogen": 0}, "nominal_atomic_percent": {"Al": 7.91, "Hf": 11.15, "O": 64.03, "Si": 8.99, "Y": 7.91}, "method": "One cell of this glass, which learned potentials quenched from the melt and DFT then relaxed. One cell's values scatter about the glass's. Springs kept the hot anions from pairing. So fast a quench leaves more disorder than a real glass has, and the composition may really crystallise or unmix. VASP then calculated the cells in r²SCAN+rVV10 at one k-point, without spin. A learned potential proposes how the ions follow a strain or a field, and directions in which it slides are pinned. That can leave one cell's modulus a fifth too high. The moduli are Voigt's averages, an upper bound. Neighbours are counted within 1.32 times the cation's usual distance to its three nearest anions, and their means are over the cations. The mean bond length averages each kind of bond's median. The formation energy is from the elements' crystals and molecules, with no correction. The electrons' responses are plain r²SCAN's. The spectrum is of independent electrons on a finer mesh, with the empty bands raised by HSE06's shift. Tauc's line is fitted where α is 30,000 to 200,000 per cm, and no gap is given where it ends well below the cells' lowest transitions. The index is at 633 nm, from ε∞ in a finite field, with that spectrum's dispersion.", "check_against_measurements": {"summary": "Against measurements on dense films and bulk glasses of oxides and oxynitrides, this method's mean error, and its root-mean-square error in a change, were: density 1% low and 5% (45 cases); Young's modulus 18% low and 21% (29 cases); index 1% high and 3% (34 cases); dielectric constant κ 3% low and 37% (76 cases); Tauc gap 13% low and 23% (31 cases, and 1 with no value). Over amorphous materials of all sorts, they were 1% high and 2% for 50 bond lengths, and 1% high and 13% for 53 coordination numbers. No formation energy or thermal conductivity was compared.", "properties": {"density": {"bar": "met", "least_change_taken_as_resolved": "12%"}, "Young's modulus": {"bar": "missed, with an error in a change of 21% (23% among films), against a bar of 11% and 64% for predicting no change", "least_change_taken_as_resolved": "26%"}, "refractive index": {"bar": "missed, with an error in a change of 4.1% among films, against a bar of 3.5% and 19% for predicting no change", "least_change_taken_as_resolved": "7%"}, "dielectric constant κ": {"bar": "missed, with an error in a change of 37% (45% among films), against a bar of 15% and 90% for predicting no change", "least_change_taken_as_resolved": "57%"}, "Tauc gap": {"bar": "missed, with an error in a change of 23%, against a bar of 9% and 39% for predicting no change", "least_change_taken_as_resolved": "26%"}, "mean bond length": {"bar": "missed, with an error in a change of 2.7% among films, against a bar of 2% and 22% for predicting no change", "least_change_taken_as_resolved": "4%"}, "mean coordination number": {"bar": "missed, with an error in a change of 13% (15% among films), against a bar of 10% and 69% for predicting no change", "least_change_taken_as_resolved": "17%"}}}, "atoms_in_the_cell": {"Al": 8, "Hf": 11, "O": 64, "Si": 9, "Y": 8}, "density_g_per_cm3": 5.37, "youngs_modulus_gpa": 91.921, "mean_coordination": 5.222, "mean_bond_length_angstrom": 2.018, "formation_energy_ev_per_atom": -3.465, "static_dielectric_constant": 10.879, "refractive_index": 1.819, "tauc_gap_ev": 6.059, "bulk_modulus_gpa": 88.147, "shear_modulus_gpa": 34.656, "electronic_dielectric_constant": 3.237, "hse06_gap_between_levels_at_gamma_ev": 5.669, "failures": [], "structure_from_the_learned_potential": {"cubic_cell_side_angstrom": 10.919, "positions_angstrom": {"Al": [[2.909, 9.313, 8.308], [5.659, 6.779, 9.995], [2.805, 6.95, 1.428], [7.676, 5.308, 5.718], [9.509, 3.415, 4.356], [2.269, 10.243, 1.561], [4.75, 5.091, 5.408], [9.465, 7.448, 7.344]], "Hf": [[4.435, 2.826, 3.081], [5.073, 9.283, 2.781], [9.232, 0.013, 6.417], [5.864, 6.065, 2.381], [7.297, 0.715, 3.947], [1.455, 1.333, 4.431], [9.109, 6.257, 2.314], [10.546, 9.64, 3.56], [7.637, 8.057, 4.575], [1.083, 4.567, 2.79], [0.799, 0.798, 9.548]], "O": [[2.744, 5.505, 2.393], [2.142, 6.274, 10.739], [9.355, 4.634, 10.54], [4.822, 2.705, 1.19], [1.911, 8.027, 8.923], [2.453, 7.051, 5.875], [4.228, 6.705, 8.988], [4.384, 7.582, 1.955], [6.236, 10.212, 7.984], [10.608, 3.763, 8.094], [5.24, 2.998, 9.356], [0.152, 6.254, 1.748], [8.558, 2.158, 3.564], [6.657, 10.84, 2.134], [2.511, 2.643, 3.24], [10.655, 10.049, 10.252], [1.304, 10.779, 2.973], [1.954, 10.841, 7.96], [9.382, 7.751, 3.692], [8.888, 4.101, 5.773], [4.014, 10.035, 9.43], [8.048, 6.94, 6.369], [10.246, 2.172, 10.075], [10.908, 6.872, 6.591], [5.899, 0.224, 10.476], [0.31, 3.034, 4.414], [1.975, 0.334, 0.14], [4.978, 6.867, 5.352], [2.959, 0.392, 5.499], [1.943, 5.339, 8.405], [3.879, 8.918, 6.878], [5.453, 1.515, 4.218], [9.314, 9.174, 7.113], [3.8, 8.955, 4.314], [7.47, 5.097, 1.643], [5.112, 4.628, 3.655], [1.95, 8.521, 1.25], [3.953, 10.59, 1.846], [1.584, 2.143, 6.532], [3.355, 4.211, 5.808], [0.82, 8.443, 4.5], [6.747, 7.915, 2.699], [7.171, 5.866, 9.576], [10.148, 9.109, 1.609], [5.283, 5.72, 0.456], [9.659, 6.845, 8.996], [0.705, 3.471, 1.169], [7.457, 6.009, 4.076], [2.048, 2.367, 9.461], [9.962, 0.685, 1.631], [0.789, 5.641, 4.574], [8.906, 7.084, 0.434], [4.201, 1.364, 7.471], [9.749, 4.43, 2.921], [7.394, 0.916, 6.048], [7.521, 1.998, 0.671], [8.227, 10.37, 0.088], [6.264, 9.674, 4.541], [6.072, 8.463, 10.109], [8.0, 2.87, 8.632], [10.001, 1.174, 7.865], [6.187, 4.541, 6.297], [8.678, 10.068, 4.408], [10.77, 0.237, 5.114]], "Si": [[7.088, 0.45, 0.643], [2.65, 6.558, 9.175], [9.735, 10.362, 0.653], [3.762, 7.927, 5.554], [2.693, 1.084, 6.964], [5.643, 9.842, 9.422], [0.918, 7.075, 5.308], [9.579, 2.625, 8.584], [8.713, 6.067, 10.084]], "Y": [[6.168, 2.678, 7.483], [5.15, 10.645, 6.134], [1.314, 4.36, 6.477], [0.223, 7.806, 0.013], [9.518, 2.799, 1.313], [6.542, 3.869, 10.777], [0.828, 4.154, 10.014], [3.932, 1.529, 10.41]]}}, "structure_relaxed_by_dft": {"cubic_cell_side_angstrom": 10.882, "positions_angstrom": {"Al": [[2.879, 9.278, 8.274], [5.646, 6.754, 9.95], [2.812, 6.918, 1.423], [7.647, 5.29, 5.712], [9.477, 3.417, 4.345], [2.269, 10.208, 1.553], [4.727, 5.071, 5.374], [9.439, 7.423, 7.326]], "Hf": [[4.412, 2.817, 3.09], [5.081, 9.259, 2.757], [9.192, 0.018, 6.395], [5.851, 6.048, 2.377], [7.277, 0.719, 3.937], [1.448, 1.327, 4.415], [9.089, 6.253, 2.304], [10.511, 9.616, 3.545], [7.623, 8.037, 4.572], [1.097, 4.532, 2.792], [0.78, 0.8, 9.508]], "O": [[2.761, 5.486, 2.406], [2.169, 6.239, 10.702], [9.324, 4.614, 10.523], [4.822, 2.7, 1.206], [1.89, 7.984, 8.884], [2.456, 6.999, 5.834], [4.23, 6.683, 8.923], [4.386, 7.564, 1.944], [6.206, 10.178, 7.95], [10.557, 3.767, 8.076], [5.192, 2.996, 9.333], [0.164, 6.227, 1.714], [8.53, 2.165, 3.545], [6.651, 10.791, 2.127], [2.487, 2.628, 3.208], [10.631, 10.003, 10.212], [1.306, 10.744, 2.959], [1.924, 10.795, 7.929], [9.381, 7.728, 3.705], [8.859, 4.083, 5.773], [3.982, 9.983, 9.406], [8.018, 6.917, 6.362], [10.201, 2.165, 10.048], [10.881, 6.848, 6.576], [5.869, 0.226, 10.439], [0.31, 3.032, 4.401], [1.959, 0.34, 0.145], [4.975, 6.847, 5.311], [2.944, 0.398, 5.482], [1.951, 5.301, 8.37], [3.856, 8.884, 6.851], [5.422, 1.497, 4.216], [9.286, 9.143, 7.092], [3.792, 8.936, 4.286], [7.451, 5.076, 1.635], [5.127, 4.602, 3.645], [1.956, 8.488, 1.241], [3.953, 10.573, 1.83], [1.547, 2.136, 6.516], [3.335, 4.159, 5.73], [0.841, 8.445, 4.499], [6.756, 7.884, 2.696], [7.148, 5.838, 9.531], [10.112, 9.053, 1.605], [5.256, 5.705, 0.448], [9.644, 6.809, 8.968], [0.705, 3.446, 1.168], [7.446, 5.988, 4.068], [2.037, 2.358, 9.414], [9.913, 0.669, 1.636], [0.766, 5.633, 4.537], [8.862, 7.072, 0.428], [4.174, 1.353, 7.466], [9.726, 4.429, 2.917], [7.365, 0.921, 6.028], [7.496, 1.991, 0.667], [8.2, 10.325, 0.065], [6.25, 9.643, 4.523], [6.055, 8.434, 10.089], [7.946, 2.868, 8.619], [9.954, 1.178, 7.84], [6.153, 4.533, 6.282], [8.643, 10.037, 4.394], [10.722, 0.253, 5.091]], "Si": [[7.067, 0.444, 0.633], [2.653, 6.525, 9.131], [9.702, 10.309, 0.65], [3.751, 7.902, 5.522], [2.665, 1.09, 6.954], [5.613, 9.806, 9.39], [0.914, 7.06, 5.281], [9.527, 2.625, 8.562], [8.684, 6.041, 10.052]], "Y": [[6.117, 2.676, 7.466], [5.119, 10.619, 6.099], [1.289, 4.349, 6.454], [0.234, 7.765, 10.875], [9.476, 2.799, 1.316], [6.507, 3.852, 10.747], [0.828, 4.146, 9.991], [3.904, 1.518, 10.397]]}}, "run_times": ["melt and quench on the learned potential PET-MAD-S 1.6 (with VASP's single points, to correct its pressure), 6 runs (100 to 103 atoms): 5,615 to 7,184 s each on 4 vCPUs (AMD EPYC).", "r²SCAN+rVV10 relaxation in VASP, 6 runs (100 to 103 atoms): 289 to 721 s each on 16 vCPUs (AMD EPYC, Intel Xeon).", "r²SCAN response to a field in VASP, 4 runs (100 atoms): 1,105 to 2,549 s each on 16 vCPUs (AMD EPYC).", "r²SCAN+rVV10 force constants in VASP, 4 runs (100 atoms): 562 to 867 s each on 16 vCPUs (AMD EPYC).", "r²SCAN+rVV10 elastic constants in VASP, 6 runs (100 to 103 atoms): 742 to 1,368 s each on 16 vCPUs (AMD EPYC, Intel Xeon).", "HSE06 levels in VASP, 4 runs (100 atoms): 166 to 385 s each on 16 vCPUs (AMD EPYC).", "r²SCAN optical spectrum in VASP, 4 runs (100 atoms): 705 to 793 s each on 16 vCPUs (AMD EPYC)."]}